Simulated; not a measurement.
{"formula": "RbMnCoAs2", "space_group": "I-4m2", "property": "band gap", "method": {"name": "HSE06, without phonons or spin–orbit coupling", "program": "dft", "known_error": "In our tests HSE06 and r²SCAN disagreed on which magnets are half-metals, as on Co₂MnSi and Co₂FeSi, and we have no test of one spin's gap against measurement."}, "notes": ["The run keeps the crystal's symmetry, so it could miss a gap that needs orbitals or charges to order.", "HSE06 exaggerates a metal's splitting of the spins, and can make a half-metal of one that really has no such gap, or no moments.", "The remaining notes are on the crystal's structure and ground state.", "r²SCAN puts the magnetic metals Cr, Fe and Co too low in energy beside many of their compounds, so one that has been made can seem unstable, most of all where that element is among its competing phases.", "r²SCAN can give a metal moments that are too large, or that the real one lacks, and can choose the wrong order."], "caution": "The crystal's structure or ground state is in some doubt; see the notes after the results.", "structure": {"cell": {"a": 3.964, "c": 14.447}, "sites": [["Rb", "2a", 0, 0, 0], ["Mn", "2c", 0, 0.5, 0.25], ["Co", "2d", 0, 0.5, 0.75], ["As", "4e", 0, 0, 0.345]], "relaxed_in": "r²SCAN", "starting_structure": "a calculated one from the Open Quantum Materials Database"}, "values": {"band_gap_eV": 0.0, "gap_of_one_spin_eV": 1.78}, "ground_state": {"method": "r²SCAN", "program": "dft", "energy_above_hull_meV_per_atom": 19, "band_gap_eV": 0.0, "magnetic_order": "ferrimagnetic", "kind_of_order_is_decided_in_this_method": false}, "notes_on_the_results": {"notes": ["It is a half-metal in HSE06: the minority spin has a gap of 1.78 eV, with the Fermi level about 0.2 eV above the gap's lower edge.", "In r²SCAN it isn't a half-metal.", "The remaining notes are on the crystal's structure and ground state.", "The magnetic order is undecided, since the lowest states are too close to rank with confidence."]}, "run_times": {"this_property": ["HSE06 single point with band energies (5 atoms, 147 k-points, bands at 5 k-points, spin-polarised): 61 s on 16 vCPUs (Intel Xeon).", "HSE06 single point (5 atoms, 147 k-points, spin-polarised): 49 s on 16 vCPUs (Intel Xeon).", "Together these used 29 vCPU-minutes."]}}